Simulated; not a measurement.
{"formula": "FePd8Al2", "space_group": "C2/m", "property": "relaxed structure and formation energy", "method": {"name": "r²SCAN", "program": "dft", "known_error": "On magnetic metals in our tests, it missed measured formation enthalpies by 0.08 eV per atom and volumes by 2% on average. Its competing phases and elements may have used any of our builds. Put on one zero, their energies agreed within 0.13 meV per atom in nine of ten, but about one magnetic run in fifty ended in another state."}, "notes": ["A learned potential took the relaxation's first steps, and DFT finished it. No distortion of lower symmetry was looked for, except any that an order of spins or orbitals brings, so the crystal may be unstable against one.", "The hull is built from a list of measured and predicted phases of these elements, in the same method. Most of those were relaxed by a learned potential and then loosely by DFT, which in a few left the potential's cell as it was.", "In our tests the cohesive energies of 22 transition metals missed by 0.4 eV per atom on average, and a compound carries its elements' errors in proportion.", "The states at the Fermi level are averaged over about 0.1 eV.", "A label such as Pd1 counts that element's sites, in the structure's order.", "The formation energy is relative to ferromagnetic bcc Fe, fcc Pd (ferromagnetic in r²SCAN, unlike the real metal; the moments lower that metal by about 10 meV per Pd atom) and fcc Al.", "Our list of phases has no other structure of this formula, so none was compared.", "r²SCAN puts the magnetic metals Cr, Fe and Co too low in energy beside many of their compounds, so one that has been made can seem unstable, most of all where that element is among its competing phases. In our tests, the formation energies of CoSb, Co₂P, Zr₂Co, HfCo₂, FeGe, FeSi and Cr₃Si lay about 0.1 to 0.2 eV per atom above measured ones, but those of Pt's alloys with Cr or Fe (CrPt₃, FePt, FePt₃ and Fe₃Pt) lay about as far below.", "r²SCAN can give a metal moments that are too large, or that the real one lacks, and can choose the wrong order."], "values": {"formation_energy_eV_per_atom": -0.487, "energy_above_hull_meV_per_atom": 35, "cohesive_energy_eV_per_atom": 4.55, "band_gap_eV": 0.0, "states_at_fermi_level_per_eV_per_atom": 0.46, "unenhanced_sommerfeld_coefficient_mJ_per_K2_per_mol_of_atoms": 1.09, "density_g_per_cm3": 10.0, "volume_Å3_per_atom": 14.5, "magnetic_order": "ferromagnetic", "kind_of_order_is_decided_in_this_method": true, "net_moment_μB_per_formula_unit": 3.86, "dimensions_of_bonding": 3, "is_polar": false, "nearest_neighbours_Å": {"Pd–Al": 2.49, "Fe–Pd": 2.54}, "neighbours": {"Fe": "12 Pd at 2.54 to 2.90 Å [cuboctahedron]", "Pd1": "3 Al (2 at 2.57 and 1 at 2.75 Å), 8 Pd at 2.73 to 3.02 Å and 1 Fe at 2.73 Å", "Pd2": "3 Al (1 at 2.49 and 2 at 2.81 Å), 1 Fe at 2.54 Å and 8 Pd (4 at 2.73, 2 at 2.76 and 2 at 2.79 Å) [cuboctahedron]", "Pd3": "3 Al (1 at 2.57 and 2 at 2.62 Å), 7 Pd at 2.73 to 2.85 Å and 2 Fe at 2.90 Å", "Pd4": "1 Al at 2.59 Å, 9 Pd at 2.73 to 2.96 Å and 2 Fe at 2.77 Å [cuboctahedron]", "Al": "10 Pd at 2.49 to 2.81 Å"}, "shortest_distances_of_other_pairs_Å": {"Al–Al": 3.14, "Fe–Al": 3.71}, "lowest_mixture_of_other_formulas": [{"formula": "Fe2Pd7", "space_group": "Fmmm", "share_of_atoms": 0.409, "formation_energy_eV_per_atom": -0.157, "structure_is_by_analogy": true}, {"formula": "Pd5Al2", "space_group": "Pnma", "share_of_atoms": 0.318, "formation_energy_eV_per_atom": -0.731, "structure_is_by_analogy": true}, {"formula": "Pd2Al", "space_group": "Pnma", "share_of_atoms": 0.273, "formation_energy_eV_per_atom": -0.828, "structure_is_from": "the Materials Project"}], "energy_above_that_mixture_meV_per_atom": 35}, "structure": {"cell": {"a": 13.496, "b": 4.059, "c": 6.181, "beta": 109.54}, "sites": [["Fe", "2a", 0, 0, 0], ["Pd", "4i", 0.105, 0, 0.4618], ["Pd", "4i", 0.1753, 0, 0.9299], ["Pd", "4i", 0.3453, 0, 0.7848], ["Pd", "4i", 0.4607, 0, 0.2651], ["Al", "4i", 0.284, 0, 0.3438]], "relaxed_in": "r²SCAN", "before_relaxation": {"source": "a calculated one from the Alexandria database", "space_group": "C2/m", "cell": {"a": 13.602, "b": 4.093, "c": 6.245, "beta": 109.82}, "sites": [["Fe", "2a", 0, 0, 0], ["Pd", "4i", 0.1053, 0, 0.4612], ["Pd", "4i", 0.1756, 0, 0.9294], ["Pd", "4i", 0.346, 0, 0.7861], ["Pd", "4i", 0.4605, 0, 0.2652], ["Al", "4i", 0.2845, 0, 0.3435]]}}, "run_times": {"relaxation_and_ground_state": ["The learned potential PET-OMat, first guess at the structure, which DFT may not use (11 atoms): 11 s on 4 vCPUs (AMD EPYC).", "r²SCAN single point, 2 runs (11 atoms): 13 s (225 k-points, light settings) and 14 s (72 k-points, spin-polarised) on 4 vCPUs (AMD EPYC).", "r²SCAN single point, 14 runs (spin-polarised): from 9 s (11 atoms, 240 k-points, light settings) to 84 s (44 atoms, 72 k-points, light settings) on 16 vCPUs, summing to 5.8 min.", "r²SCAN relaxation, 2 runs (spin-polarised): 21 s (11 atoms, 243 k-points, 6 steps) and 53 s (22 atoms, 288 k-points, 4 steps) on 16 vCPUs (AMD EPYC).", "r²SCAN single point with band energies (11 atoms, 576 k-points, bands at 431 k-points, spin-polarised): 41 s on 16 vCPUs (AMD EPYC).", "Together these used 2.1 vCPU-hours."]}}